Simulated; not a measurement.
{"defect": "N in place of O", "place": "1.3 Å from the electrode's outer plane at interface 1", "stack": "amorphous HfO₂ between W(110) electrodes with 6.2 more O per nm²", "series": ["N in place of O, in a stack of amorphous HfO₂ between W(110) electrodes with 6.2 more O per nm², by its depth", "Impurities in place of O at interface 1, in a stack of amorphous HfO₂ between W(110) electrodes with 6.2 more O per nm², by the element", "N in place of O at the interface, for amorphous HfO₂ between electrodes, by the electrode"], "model": "The clean cell has 250 atoms and an area of 114 Å², with sides of 10.4 and 11.0 Å. It repeats the electrode and the oxide with no vacuum, so it's a shorted capacitor with two interfaces, whose outer planes of metal are 19.9 Å apart. The electrode is 5 atomic planes of bcc W(110). It has r²SCAN's lattice. The oxide has 7 O atoms beyond its formula for each interface. So thin a glass lies partly in layers along the electrodes. The learned potential PET-MAD melted the oxide and cooled it over 19 ps to its bulk's density, with springs that kept the electrode whole and the layers from mixing. r²SCAN took the lowest of 3 such stacks, tried 28 local disturbances on it (none of the last round lowered it by over 0.06 eV), and relaxed its atoms and period. It is one model, and a real interface has many structures. A barrier comes from a straight line through the oxide's inner potentials, extended towards the metal, though in a glass they can bend. ", "method": "Plane-wave PAW DFT, with waves that fade out about a cutoff of 510 eV and end at 561, a shifted 2×2×1 k-mesh and 0.2 eV of Gaussian smearing, extrapolated to none. The meta-GGA r²SCAN relaxed all the atoms. The screened hybrid HSE06, the meta-GGA LAK and the GGA PBEsol are single points on its structures. Each functional's last run had a search for lower electronic states, and a free spin unless a note says otherwise. A hybrid gives the oxide the widest gap of these, and is the least suited to the metal. The learned potential PET-MAD relaxed 15 starts at this site. r²SCAN relaxed 3 of the resulting forms. Before r²SCAN's lowest form was chosen, another learned potential relaxed 64 distortions of the best so far, and r²SCAN relaxed 3 of the new forms that it gave. The lattice is the clean stack's. Every formation energy includes r²SCAN's step to a 4×4×1 mesh, which is −0.01 eV. The oxide's band edges are its bulk's in the same functional, lined up by the potential at its inner atoms. A glass's lie in the tails of its bands. The cell is neutral, so any charge on the defect comes from the electrodes, whose Fermi level sets it. Every value is for this cell's 8.8 × 10¹³ defects per cm², with no correction to a lone defect. Inside the oxide that density favours smaller charges, lowers a positive defect's levels and raises a negative one's. No value has vibrations or temperature.", "known_errors": "Against 10 measured barriers for electrons, in stacks with stoichiometric interfaces, HSE06 was 1.34 eV off on average (42% of their size), mostly too low. That failed our check, as it did no better between like cases than predicting no change. Against 8 measured barriers for electrons, in stacks with oxidised interfaces, HSE06 was 0.80 eV off on average (25% of their size), mostly too low. That failed our check, as it did no better between like cases than predicting no change. A defect's shift of the barrier had the measured sign in 9 of 9 cases in HSE06, as a median over sites, though 7 of those medians were under 0.1 eV. No formation energy or size of a shift was checked. Where this model's barriers differ from a real gate's, a defect inside the oxide can take another charge there, and its energy differs by about its charge times that. In r²SCAN, doubling the cell's area (at one k-point) lowered the formation energies of charged defects inside the oxide by 0.07 to 0.21 eV in HfO₂ (four cases, averaging 3.5% of their mean size) and by 0.4 to 0.5 eV in SiO₂ (three, 23%). It moved two in amorphous Al₂O₃ by −0.1 and +0.7 eV, the second of which had rebuilt the small cell's glass, and two at an interface by up to 0.06 eV. A harder search, from other random starts, agreed within 0.02 eV in 22 of 23 sampled cases, and lowered one O vacancy in a glass by 1.4 eV (23%). Both used only PET-MAD. Further starts from another learned potential lowered 5 of 50 cases by over 0.1 eV, by a median of 0.4 eV (19%) and up to 4.8, and the method says whether this case had those. No search annealed, so a lower form can still be missed, above all in a glass.", "conventions": "A formation energy exchanges atoms with N₂ molecules and O₂ molecules. Edges and peaks count from the Fermi level, and the near atoms' places from the defect, with z rising through the oxide from interface 1 to 2. The barrier runs from the Fermi level to the oxide's conduction edge. The bands' shift fades towards a far electrode because the two are shorted. The barrier's shift follows that of the bands back to the nearer interface, and a positive one raises the electrode's effective work function. A peak is one in the density of Kohn–Sham states on the oxide's atoms near the defect, between −5 and +2.8 eV, and isn't a charge transition level. An orbital of both spins that lay wholly on those atoms would count as two states.", "the_site_in_the_clean_stack_in_r²SCAN": [{"atom": "O97", "bonds_angstrom": ["W 2.04", "Hf 2.05", "W 2.06"], "bader_charge": -1.27}], "formation_energy_eV": {"HSE06": 1.93, "LAK": 2.16, "r²SCAN": 2.08, "PBEsol": 1.9}, "shift_of_that_barrier_eV": {"HSE06": 0.01, "LAK": 0.01, "r²SCAN": 0.01, "PBEsol": 0.02}, "agreement_of_the_functionals": {"formation_energy": "the same sign in all, with a spread of 0.26 eV, or 13% of its mean size", "shift_of_the_barrier": "within 0.02 eV of zero in all, with a spread of 0.01 eV"}, "relaxed_structure": {"r²SCAN": {"bonds_angstrom": {"N251": {"W67": 2.0, "W70": 2.08, "Hf94": 2.1, "W66": 2.16}}, "largest_move_of_a_host_atom_angstrom": {"within 5 Å": 0.3, "beyond": 0.14}, "near_atoms_angstrom": {"N251": [0.0, 0.0, 0.0], "W67": [1.32, -1.25], "W70": [-0.55, -1.52, -1.32], "Hf94": [0.57, -1.15, 1.67], "W66": [1.75, 0.58, -1.12], "O124": [2.35, -0.67, 0.54], "O177": [-0.72, 2.55, 0.48], "O242": [-0.6, 2.2], "O131": [0.72, 2.64], "Hf95": [-0.98, 1.58, 2.22], "O140": [-3.02, 0.57, 0.19], "O175": [-2.46, -2.03, -0.02], "W69": [2.07, -2.16, -1.25], "O141": [0.01, -3.11, 1.56], "O239": [2.53, 2.39, 0.12], "W53": [0.52, -0.46, -3.5], "W71": [-3.32, -0.8, -1.42]}}}, "other_minima_without_the_electronic_search": {"r²SCAN": [{"eV_higher": 0.37, "bonded_to": "four W and one Hf"}, {"eV_higher": 0.6, "bonded_to": "four W and one Hf"}, {"eV_higher": 1.27, "bonded_to": "five W"}]}, "electrons": {"HSE06": {"oxide_edges_nearest_the_defect_in_the_clean_stack_eV": {"valence": -4.11}, "those_edges_as_the_layer_of_defects_shifts_them_eV": {"valence": -4.12, "conduction": 1.43}, "peaks_that_it_adds_in_that_gap": "none found", "bader_electrons_gained_by_the_electrode": -0.35, "bader_charges": {"N251": -1.57, "W67": 0.8, "W70": 0.49, "Hf94": 2.62, "W66": 0.88}, "their_changes_from_the_clean_stack": {"W67": 0.08, "W70": 0.05, "Hf94": -0.08, "W66": 0.27}, "spin_on_the_near_atoms_muB": 0.0, "shift_of_the_oxide's_bands_eV_by_distance_from_that_interface": {"4 Å": -0.01, "7 Å": 0.0, "10 Å": 0.01, "13 Å": 0.01, "16 Å": 0.0}}, "LAK": {"oxide_edges_nearest_the_defect_in_the_clean_stack_eV": {"valence": -3.47}, "those_edges_as_the_layer_of_defects_shifts_them_eV": {"valence": -3.48, "conduction": 1.1}, "peaks_that_it_adds_in_that_gap": "none found", "bader_electrons_gained_by_the_electrode": -0.38, "bader_charges": {"N251": -1.62, "W67": 0.81, "W70": 0.51, "Hf94": 2.63, "W66": 0.88}, "their_changes_from_the_clean_stack": {"W67": 0.1, "W70": 0.07, "Hf94": -0.08, "W66": 0.29}, "spin_on_the_near_atoms_muB": 0.0, "shift_of_the_oxide's_bands_eV_by_distance_from_that_interface": {"4 Å": -0.01, "7 Å": 0.0, "10 Å": 0.01, "13 Å": 0.01, "16 Å": 0.0}}, "r²SCAN": {"oxide_edges_nearest_the_defect_in_the_clean_stack_eV": {"valence": -3.37}, "those_edges_as_the_layer_of_defects_shifts_them_eV": {"valence": -3.37, "conduction": 1.07}, "peaks_that_it_adds_in_that_gap": "none found", "bader_electrons_gained_by_the_electrode": -0.35, "bader_charges": {"N251": -1.55, "W67": 0.79, "W70": 0.48, "Hf94": 2.57, "W66": 0.86}, "their_changes_from_the_clean_stack": {"W67": 0.08, "W70": 0.06, "Hf94": -0.08, "W66": 0.27}, "spin_on_the_near_atoms_muB": 0.0, "shift_of_the_oxide's_bands_eV_by_distance_from_that_interface": {"4 Å": -0.01, "7 Å": 0.01, "10 Å": 0.01, "13 Å": 0.01, "16 Å": 0.0}}, "PBEsol": {"oxide_edges_nearest_the_defect_in_the_clean_stack_eV": {"valence": -3.04}, "those_edges_as_the_layer_of_defects_shifts_them_eV": {"valence": -3.04}, "peaks_that_it_adds_in_that_gap": "none found", "bader_electrons_gained_by_the_electrode": -0.32, "bader_charges": {"N251": -1.46, "W67": 0.75, "W70": 0.46, "Hf94": 2.44, "W66": 0.83}, "their_changes_from_the_clean_stack": {"W67": 0.07, "W70": 0.04, "Hf94": -0.08, "W66": 0.25}, "spin_on_the_near_atoms_muB": 0.0, "shift_of_the_oxide's_bands_eV_by_distance_from_that_interface": {"4 Å": 0.0, "7 Å": 0.01, "10 Å": 0.02, "13 Å": 0.01, "16 Å": 0.0}}}, "run_times": ["search of the defect's forms with the learned potential PET-MAD (250 atoms): 180 s on 16 vCPUs (AMD EPYC).", "relaxation with r²SCAN, 7 runs (250 atoms): 175 to 1,239 s each on 16 vCPUs (AMD EPYC, Intel Xeon).", "single point with r²SCAN, 4 runs (250 atoms): 420 to 1,460 s each on 32 vCPUs (AMD EPYC).", "relaxations with a learned potential, and not DFT (250 atoms): 10 s on one shared H100.", "single point with HSE06, 2 runs (250 atoms): 222 to 263 s each on one H100.", "single point with LAK, 2 runs (250 atoms): 974 to 1,790 s each on 32 vCPUs (AMD EPYC).", "single point with PBEsol, 2 runs (250 atoms): 487 to 953 s each on 32 vCPUs (AMD EPYC)."]}